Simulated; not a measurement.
{"formula": "BaAgTeF", "space_group": "P4/nmm", "property": "point defect", "of": {"defect": "Ag vacancy"}, "method": {"name": "HSE06 supercell at one k-point, with the atoms held where r²SCAN+rVV10 left them after a search in PBEsol, and corrected for its size", "program": "VASP 6.6.1, with our DFT code for the band gap and the permittivities, and pydefect 0.10.1 for the correction"}, "notes": ["Charges from +1 to −1 were calculated, in a supercell of 48 atoms whose images lie 10.1 Å apart. There, at one mean-value k-point, away from Γ, VASP relaxed seven defect structures with PBEsol, and then, with r²SCAN+rVV10, the best at each charge that the defect held. A relaxation stops, often at its first step in the second functional, once it is predicted to gain under 4 meV more in the first or 8 meV in the second, and that gain is counted. One that runs out of steps may have up to 50 meV left. The size correction (after Kumagai and Oba) uses a static permittivity of 12.3 to 13.2 by axis.", "The remaining notes are on the crystal's structure and ground state.", "r²SCAN+rVV10 puts Cu's and Ag's filled d levels too high, so such a compound's gap is typically 0.6 to 1.1 eV too narrow, and can close.", "With spin–orbit coupling a gap in r²SCAN+rVV10 is usually too narrow, so it needn't be nearer the real one than the gap without."], "caution": "Some of these results are doubtful; see the notes after them.", "structure": {"origin_choice": 2, "cell": {"a": 4.529, "c": 9.544}, "sites": [["Ag", "2a", 0.75, 0.25, 0], ["Ba", "2c", 0.25, 0.25, 0.3538], ["Te", "2c", 0.25, 0.25, 0.8129], ["F", "2b", 0.75, 0.25, 0.5]], "relaxed_in": "r²SCAN+rVV10", "starting_structure": "a calculated one from the Materials Project"}, "values": {"host_band_gap_eV": 2.52, "stable_charges": [0, -1], "transition_levels": [{"charges": "0/-1", "above_valence_band_eV": 0.07, "below_conduction_band_eV": 2.45, "kind": "shallow acceptor"}]}, "ground_state": {"method": "r²SCAN+rVV10", "program": "our DFT code", "energy_above_hull_meV_per_atom": 0, "magnetic_order": "none"}, "notes_on_the_results": {"notes": ["VASP then ran HSE06 on two of the defect's structures and on the perfect cell, with the atoms held. Those are the states that were stable in r²SCAN or might become so, and the hybrid hasn't tested any other charge. The valence-band top is the perfect cell's highest level, moved by r²SCAN's step from its k-point to the true top, and the gap of 2.5 eV is HSE06's by our DFT code. These values leave out spin–orbit coupling, which narrows the ground state's gap by 0.20 eV.", "As the Fermi level rises through the gap, the defect's charge goes from 0 to −1. (0/−1) is shallow: no deeper state of its hole was found, and a hydrogen-like model with a calculated band mass of 0.82 free-electron masses binds it by roughly 0.071 eV. No positive state was found to be stable in the gap.", "Counting from the valence-band top, the study from r²SCAN+rVV10's energies, in the same gap, has (0/−1) shallow, about 0.071 eV from the valence-band top by a hydrogen-like model.", "At a charge of −1, its 4 nearest Te (at first 2.88 Å away) move about 0.05 Å inwards, and its 4 nearest Ag (at first 3.20 Å away) move by under 0.05 Å on average.", "In HSE06 some of the charge is in a band at a charge of 0, so that state is left out.", "These further numbers aren't settled. A state at a charge of 0 isn't counted, since some of the charge is in a band. If it is counted, then by HSE06's own states, at 0 and −1, (0/−1) lies 0.15 eV above the valence-band top. The energy of so spread a hole depends on the cell. At its one k-point, the perfect crystal's highest filled level lies 0.15 eV below the valence-band top, and the hole gains up to 0.11 eV by exchange with itself.", "A shallow level's depth isn't the hybrid's own, since the model takes its mass and permittivity from the study in r²SCAN. HSE06 often makes so wide a gap too narrow, by a few tenths of an eV or, in the widest, by over 2 eV, so levels may lie further from one edge or both than is given, and one just inside the true gap may be missed."], "on_the_method": {"known_error": "This sort of defect wasn't checked systematically, but donors' levels deeper than 0.1 eV were 0.3 eV from measured ones on average, and anion vacancies' 0.5 eV."}}, "run_times": {"this_property": ["Our DFT code, r²SCAN single point, 2 runs (8 atoms): 11 s (75 k-points) and 11 s (192 k-points) on 4 vCPUs (AMD EPYC).", "Our DFT code, r²SCAN single point with band energies, 2 runs (8 atoms, 75 k-points): 9 s (bands at 3 k-points) and 17 s (bands at 58 k-points) on 4 vCPUs (AMD EPYC).", "Our DFT code, HSE06 single point with band energies (8 atoms, 75 k-points, bands at 2 k-points): 44 s on 16 vCPUs (AMD EPYC).", "Our DFT code, r²SCAN single point with band energies (8 atoms, 147 k-points, bands at 4 k-points): 9 s on 4 vCPUs (AMD EPYC).", "Our DFT code, r²SCAN DFPT Γ-point phonons, permittivity and Born charges with their ground state (8 atoms, 72 k-points, further k-points of its own for the field's response): 36 s on 16 vCPUs (AMD EPYC).", "pydefect, finite-size charge corrections, 8 runs: 2 to 3 s each on 4 vCPUs, summing to 19 s.", "Its runs, timed or not, include those on the perfect crystal, and the semilocal search for the defect's structures."]}}